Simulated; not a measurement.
{"formula": "Ni2Pd3Pt3", "space_group": "Immm", "property": "Bader charges", "method": {"name": "r²SCAN, with Bader's analysis of the density", "program": "our DFT code", "known_error": "In our tests on over 100 crystals, our DFT code's and VASP's mean charges of an element differed by 0.01 e in the median, and by about 0.3 e at most, in perchlorates, where our DFT code's match a calculation with all the electrons."}, "notes": ["Sites are numbered by element in the order of the structure's list, and are given only where an element's atoms differ by 0.05 e or more.", "A Bader charge is not an oxidation state: in a salt it's usually smaller, and in an alloy it also counts how the atoms share the space.", "Our own script averages the atoms' charges, and gives any maximum of the density on a bond between two like atoms of a non-metal or metalloid to those atoms.", "Electrons between the atoms, as in an electride, count as an atom's unless the density has a maximum there.", "The values leave out spin–orbit coupling.", "The remaining notes are on the crystal's structure and ground state.", "r²SCAN can give a metal moments that are too large, or that the real one lacks, and can choose the wrong order."], "values": {"mean_charges_e": {"Ni": 0.43, "Pd": 0.02, "Pt": -0.3}, "charges_of_unlike_sites_e": {"Pd1": 0.1, "Pd2": -0.02, "Pt1": -0.19, "Pt2": -0.36}, "mean_basin_volumes_Å3": {"Ni": 10.0, "Pd": 14.2, "Pt": 16.7}}, "structure": {"cell": {"a": 3.876, "b": 3.887, "c": 14.938}, "sites": [["Ni", "4i", 0, 0, 0.2501], ["Pd", "2a", 0, 0, 0], ["Pd", "4j", 0.5, 0, 0.1353], ["Pt", "2c", 0.5, 0.5, 0], ["Pt", "4j", 0.5, 0, 0.3636]], "relaxed_in": "r²SCAN", "starting_structure": "a calculated one from the Alexandria database"}, "ground_state": {"method": "r²SCAN", "program": "our DFT code", "energy_above_hull_meV_per_atom": 22, "magnetic_order": "ferromagnetic"}, "run_times": {"this_property": ["Our DFT code, r²SCAN single point with Bader charges (8 atoms, 800 k-points, spin-polarised): 36 s on 16 vCPUs (AMD EPYC)."]}}